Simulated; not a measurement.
{"guest": "N", "face": "tetragonal WSi₂(112)", "about": "N in place of Si, from the face inwards. That bears on whether it gathers at the face of a growing film of WSi2, or is buried in it. The face was cut from the crystal with a = 3.23, c = 7.86 Å, with Si outermost. Its outer atoms shift off their symmetric places, in patterns that lie within 0.02 eV a cell of one another.", "method": "Plane-wave PAW DFT in VASP 6.6.1, with its usual datasets at 450 eV. rev-vdW-DF2 made the structures, from the proposals of the learned potential PET-MAD. RPBE, BEEF-vdW and r²SCAN+rVV10 are single points on those, with all lengths scaled to each one's own lattice. The face is an ideal one, in a small cell with no other defect, and energies are electronic unless they say otherwise. The slab is W20Si48, 10.4 Å thick with its lowest 20 atoms held, in a cell of 0.83 nm² by 24 Å. Its k-mesh is 3×2 shifted for structures and 4×4 shifted for energies, which are extrapolated from a Gaussian smearing of 0.2 eV, and have a dipole correction. The slab's runs have no spin, and each state was tested for a magnet from one start in rev-vdW-DF2. Against rev-vdW-DF2's, lengths are +0.5% in RPBE, +0.0% in BEEF-vdW, -0.6% in r²SCAN+rVV10. The guest is counted from NH3 less 3/2 H2, in the gas, and the atom that it replaces from solid Si, which needn't be in equilibrium with this compound.", "search": "One Si atom was replaced in each of 4 of its planes. At each site, PET-MAD relaxed 32 starts up to 1.5 Å off the site, and DFT the lowest one or two that stayed within 2.4 Å of it and left the other atoms on theirs. Any structure in which whole planes of the film had slid was set aside, even if lower, since these values are for the unfaulted film. The guest may be lower between the atoms, on top of the face, or where a neighbour has filled the site, none of which is sought here, and nor is any barrier.", "known_errors": ["Our check against measurements, mostly quoted ones, had only lone atoms in pure metals, with no halogen and only two on a lattice site. It added the interstitials' zero-point energies. For the deepest H's energy against the enthalpy of solution in the bulk, in 14 cases (H), rev-vdW-DF2 was off by a mean 0.11 eV (24% of their mean size), and by 21% in the changes between them, which met our mark. The first figure is 42% in RPBE, 52% in BEEF-vdW and 23% in r²SCAN+rVV10. For the face's state against the deepest, beside the enthalpy of segregation, in 15 cases (C, S, Si and H), rev-vdW-DF2 was off by a mean 0.29 eV (23% of their mean size), and by 56% in the changes between them, which missed our mark. The first figure is 25% in RPBE, 25% in BEEF-vdW and 30% in r²SCAN+rVV10. Those on a lattice site were off by 0.70 eV (50%) and 0.75 eV (79%), against measurements that we had marked beforehand as weak.", "In random samples, the differences between a case's states and tops moved by a mean 0.01 eV (1% of their mean size) and at most 0.10 eV, in 174 cases, with two more k-points each way in rev-vdW-DF2. Lone atoms' formation energies then moved by a mean 0.01 eV (1% of their mean size) and at most 0.14 eV, in 171 cases. The Bader charges' grid wasn't tested.", "Our DFT code, a second code with its own datasets, differed on the energies between states and tops by a mean 0.02 eV (1% of their mean size) and at most 0.14 eV, in 122 cases, and in r²SCAN+rVV10 by a mean 0.02 eV (1% of their mean size) and at most 0.15 eV, in 122 cases. It didn't repeat the formation energies.", "On lattice sites, a larger slab moved those differences in rev-vdW-DF2 by a mean 0.11 eV (13% of their mean size) and at most 0.53 eV, in 18 cases, and the formation energies by a mean 0.09 eV (5% of their mean size) and at most 0.59 eV, in 20 cases.", "Between the atoms, a larger slab moved those differences in rev-vdW-DF2 by a mean 0.08 eV (4% of their mean size) and at most 0.37 eV, in 9 cases, and the formation energies by a mean 0.05 eV (4% of their mean size) and at most 0.20 eV, in 9 cases.", "With three times the starts, on the same potential, 1 of 119 states and 1 of 15 tops were new or over 0.05 eV lower."], "sites": [{"site_under_the_outermost_atoms_Å": 0.0, "the_guest_lies": "beside or over the vacancy, rather than in it", "formation_energy_eV": {"rev-vdW-DF2": 1.25, "RPBE": 1.58, "BEEF-vdW": 1.33, "r²SCAN+rVV10": 1.42, "range": "0.33 eV, 24% of their mean size", "signs": "agree"}, "energy_over_that_at_4.4_Å_eV": {"rev-vdW-DF2": -2.67, "RPBE": -2.82, "BEEF-vdW": -2.9, "r²SCAN+rVV10": -2.88, "range": "0.23 eV, 8% of their mean size", "signs": "agree"}, "in_rev-vdW-DF2": {"move_off_the_site_Å": 2.14, "height_over_the_clean_face's_outermost_atoms_Å": -0.13, "nearest_neighbours_Å": {"Si": [1.85, 1.86], "W": [1.96]}, "bader_charge_e": -1.75, "largest_move_of_a_film_atom_Å": 0.48, "it_and_its_neighbours_Å": "N 0.00 0.00 -0.13; Si 0.94 -1.58 -0.32; Si 0.93 0.61 -1.62; W -1.47 -0.66 -1.24"}}, {"site_under_the_outermost_atoms_Å": 0.5, "the_guest_lies": "beside or over the vacancy, rather than in it", "formation_energy_eV": {"rev-vdW-DF2": 1.87, "RPBE": 2.12, "BEEF-vdW": 1.87, "r²SCAN+rVV10": 2.08, "range": "0.25 eV, 13% of their mean size", "signs": "agree"}, "energy_over_that_at_4.4_Å_eV": {"rev-vdW-DF2": -2.05, "RPBE": -2.28, "BEEF-vdW": -2.36, "r²SCAN+rVV10": -2.23, "range": "0.31 eV, 14% of their mean size", "signs": "agree"}, "in_rev-vdW-DF2": {"move_off_the_site_Å": 1.83, "height_over_the_clean_face's_outermost_atoms_Å": 0.43, "nearest_neighbours_Å": {"Si": [1.73], "W": [1.89]}, "bader_charge_e": -1.45, "largest_move_of_a_film_atom_Å": 0.45, "it_and_its_neighbours_Å": "N 0.00 0.00 0.43; Si -0.95 -1.41 0.11; W -0.64 0.95 -1.07"}}, {"site_under_the_outermost_atoms_Å": 2.5, "the_guest_lies": "beside or over the vacancy, rather than in it", "formation_energy_eV": {"rev-vdW-DF2": 2.78, "RPBE": 3.29, "BEEF-vdW": 3.11, "r²SCAN+rVV10": 3.07, "range": "0.51 eV, 17% of their mean size", "signs": "agree"}, "energy_over_that_at_4.4_Å_eV": {"rev-vdW-DF2": -1.14, "RPBE": -1.11, "BEEF-vdW": -1.12, "r²SCAN+rVV10": -1.23, "range": "0.12 eV, 10% of their mean size", "signs": "agree"}, "in_rev-vdW-DF2": {"move_off_the_site_Å": 2.12, "height_over_the_clean_face's_outermost_atoms_Å": -1.19, "nearest_neighbours_Å": {"Si": [1.82, 1.88, 1.93], "W": [2.15, 2.29]}, "bader_charge_e": -2.05, "largest_move_of_a_film_atom_Å": 0.92, "it_and_its_neighbours_Å": "N 0.00 0.00 -1.19; Si -0.84 1.17 -0.08; Si 1.73 -0.69 -0.90; Si -0.61 -1.77 -1.67; W -0.76 0.65 -3.10; W 1.46 1.77 -1.24"}}, {"site_under_the_outermost_atoms_Å": 4.4, "the_guest_lies": "beside or over the vacancy, rather than in it", "formation_energy_eV": {"rev-vdW-DF2": 3.92, "RPBE": 4.4, "BEEF-vdW": 4.23, "r²SCAN+rVV10": 4.3, "range": "0.48 eV, 11% of their mean size", "signs": "agree"}, "in_rev-vdW-DF2": {"move_off_the_site_Å": 2.08, "height_over_the_clean_face's_outermost_atoms_Å": -2.39, "nearest_neighbours_Å": {"Si": [1.77, 2.02], "W": [2.29, 2.3]}, "bader_charge_e": -1.71, "largest_move_of_a_film_atom_Å": 0.86, "it_and_its_neighbours_Å": "N 0.00 0.00 -2.39; Si -0.70 0.10 -0.77; Si 1.66 1.12 -2.61; W -0.50 -2.14 -3.05; W 1.67 -1.10 -1.25"}}], "doubts": ["Some of these results are doubtful; see the notes after them."], "notes_on_the_results": {"doubts": ["The state at 2.5 Å isn't the lowest that was found. A structure with one of the film's atoms moved by over 1.5 Å lies 0.76 eV lower, in rev-vdW-DF2 on the structures' mesh, and such structures weren't sought for themselves."]}, "run_times": ["rev-vdW-DF2 single points on a crystal at several volumes in VASP, 2 runs (2 to 3 atoms): 327 to 395 s each on 16 vCPUs (AMD EPYC, Intel Xeon).", "RPBE single points on a crystal at several volumes in VASP, 2 runs (2 to 3 atoms): 23 to 76 s each on 16 vCPUs (AMD EPYC, Intel Xeon).", "BEEF-vdW single points on a crystal at several volumes in VASP, 2 runs (2 to 3 atoms): 395 to 552 s each on 16 vCPUs (AMD EPYC).", "r²SCAN+rVV10 single points on a crystal at several volumes in VASP, 2 runs (2 to 3 atoms): 250 to 367 s each on 16 vCPUs (AMD EPYC).", "a search with the learned potential PET-MAD, 5 runs (68 atoms): 64 to 108 s each on 16 vCPUs (AMD EPYC).", "rev-vdW-DF2 relaxation of a slab in VASP, with the learned potential PET-MAD choosing the steps, 10 runs (68 atoms): 416 to 1,566 s each on 16 vCPUs (AMD EPYC, Intel Xeon).", "rev-vdW-DF2 single point on a slab in VASP, with Bader's charges by critic2, 6 runs (68 atoms): 409 to 796 s each on 16 vCPUs (AMD EPYC, Intel Xeon).", "RPBE, BEEF-vdW and r²SCAN+rVV10 single points on a slab in VASP, 5 runs (68 atoms): 1,887 to 4,626 s each on 16 vCPUs (AMD EPYC).", "rev-vdW-DF2 test for spin in VASP, 5 runs (68 atoms): 979 to 3,983 s each on 16 vCPUs (AMD EPYC, Intel Xeon).", "rev-vdW-DF2 relaxation of a molecule, and its single points in four functionals, in VASP, 2 runs (2 to 4 atoms): 132 to 197 s each on 16 vCPUs (AMD EPYC, Intel Xeon)."]}